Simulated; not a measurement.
{"formula": "RbCuC2", "space_group": "P4_2/mmc", "property": "orbital make-up of the electronic states", "method": {"name": "r²SCAN, with Löwdin's projections of the states", "program": "our DFT code", "known_error": "In our tests on 61 crystals, our DFT code and VASP agreed within 0.05 eV on a centre and 1 point on a share nine times in ten, but another choice of orbitals often changes a share by 10 to 60% of itself, and typically moves a centre by 0.1 eV, or by 0.3 for an early metal's d and 0.7 for a metal's p."}, "notes": ["Our DFT code projects the states on free atoms' orbitals, made orthogonal by Löwdin's method, and our own script averages over energy, so counts and shares are approximate.", "A shell's centre is the mean energy of the middle 80% of its filled states, over all its element's atoms, and its marks are the means around their 10% and 90% points. Its count includes its share of the bonds, so a formally empty shell has one too.", "Energies are from the valence-band top, and states are counted down to −12 eV, or −17 for Rb 4p and C 2p. A shell may have gaps between its marks, so its centre is a mean and needn't be a level. Weight in a distant band can pull a mark far out, and the centre too.", "The shares of the highest filled and the lowest empty state are means over any states that are degenerate with them. Those within 0.3 eV can differ, since a flatter band nearby can outweigh that state.", "These states are calculated without spin–orbit coupling, which would split Rb 4p.", "The remaining notes are on the crystal's structure and ground state.", "In an intermetallic compound, boride, carbide or silicide of a transition metal, the gap in r²SCAN can be too wide as well as too narrow."], "caution": "Some of these results are doubtful; see the notes after them.", "structure": {"cell": {"a": 4.892, "c": 8.334}, "sites": [["Rb", "2e", 0, 0, 0.25], ["Cu", "2b", 0.5, 0.5, 0], ["C", "4k", 0.1274, 0.5, 0.5]], "relaxed_in": "r²SCAN", "starting_structure": "a measured one from the Crystallography Open Database"}, "values": {"filled_shells": {"Rb 4p": {"electrons_per_atom": 6.0, "centre_eV": -10.36, "lower_mark_eV": -10.5, "upper_mark_eV": -10.3}, "Cu 3d": {"electrons_per_atom": 9.6, "centre_eV": -1.28, "lower_mark_eV": -3.1, "upper_mark_eV": -0.5}, "C 2p": {"electrons_per_atom": 3.3, "centre_eV": -2.78, "lower_mark_eV": -8.4, "upper_mark_eV": -0.5}}, "shares_within_0.3_eV_of_the_valence_band_top_percent": {"Cu 3d": 54, "C 2p": 44, "the rest": 2}, "shares_within_0.3_eV_of_the_conduction_band_bottom_percent": {"C 2p": 54, "Cu 3d": 1, "the rest": 46}, "shares_of_the_highest_filled_state_percent": {"Cu 3d": 53, "C 2p": 46, "the rest": 1}, "shares_of_the_lowest_empty_state_percent": {"C 2p": 58, "the rest": 42}}, "ground_state": {"method": "r²SCAN", "program": "our DFT code", "energy_above_hull_meV_per_atom": 264, "magnetic_order": "none"}, "notes_on_the_results": {"notes": ["The highest energy at which Rb 4p holds most of the states is −10.22 eV, and the next band begins 3.20 eV above that.", "The rest of the states lies in shells that aren't named, such as most elements' outer s, or in no orbital, as between the atoms. At the conduction-band bottom it is so large that the named shells are a poor description. Most metals' empty p shells aren't projected on, so their neighbours' counts and shares take in part of that weight."]}, "run_times": {"this_property": ["Our DFT code, r²SCAN single point with density of states (8 atoms, 75 k-points, 1,008-point k-mesh for the density of states): 8 s on 16 vCPUs (Intel Xeon)."]}}